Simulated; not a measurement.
{"formula": "Sc5Co4Al", "space_group": "P4/mmm", "property": "Bader charges", "method": {"name": "r²SCAN, with Bader's analysis of the density", "program": "our DFT code", "known_error": "In our tests on over 100 crystals, our DFT code's and VASP's mean charges of an element differed by 0.01 e in the median, and by about 0.3 e at most, in perchlorates, where our DFT code's match a calculation with all the electrons."}, "notes": ["Sites are numbered by element in the order of the structure's list, and are given only where an element's atoms differ by 0.05 e or more.", "A Bader charge is not an oxidation state: in a salt it's usually smaller, and in an alloy it also counts how the atoms share the space.", "Our own script averages the atoms' charges, and gives any maximum of the density on a bond between two like atoms of a non-metal or metalloid to those atoms.", "Electrons between the atoms, as in an electride, count as an atom's unless the density has a maximum there.", "The remaining notes are on the crystal's structure and ground state.", "r²SCAN puts the magnetic metals Cr, Fe and Co too low in energy beside many of their compounds, so one that has been made can seem unstable, most of all where that element is among its competing phases.", "r²SCAN can give a metal moments that are too large, or that the real one lacks, and can choose the wrong order."], "caution": "The crystal's structure or ground state is in some doubt; see the notes after the results.", "structure": {"cell": {"a": 3.18, "c": 16.199}, "sites": [["Sc", "1a", 0, 0, 0], ["Sc", "2g", 0, 0, 0.1919], ["Sc", "2g", 0, 0, 0.382], ["Co", "2h", 0.5, 0.5, 0.0971], ["Co", "2h", 0.5, 0.5, 0.2935], ["Al", "1d", 0.5, 0.5, 0.5]], "relaxed_in": "r²SCAN", "starting_structure": "a calculated one from the Alexandria database"}, "values": {"mean_charges_e": {"Sc": 1.41, "Co": -1.49, "Al": -1.11}, "charges_of_unlike_sites_e": {"Sc1": 1.43, "Sc2": 1.44, "Sc3": 1.38}, "mean_basin_volumes_Å3": {"Sc": 11.1, "Co": 20.9, "Al": 24.7}}, "ground_state": {"method": "r²SCAN", "program": "our DFT code", "energy_above_hull_meV_per_atom": 4, "magnetic_order": "antiferromagnetic", "kind_of_order_is_decided_in_this_method": false}, "notes_on_the_results": {"notes": ["The remaining notes are on the crystal's structure and ground state.", "The magnetic order is undecided, since the lowest states are too close to rank with confidence."]}, "run_times": {"this_property": ["Our DFT code, r²SCAN single point with Bader charges (20 atoms, 256 k-points, spin-polarised): 40 s on 16 vCPUs (AMD EPYC)."]}}